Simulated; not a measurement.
{"formula": "Mg3Cu8In", "space_group": "R3m", "property": "electric field gradients and quadrupole couplings", "method": {"name": "r²SCAN", "program": "dft", "known_error": "In our tests on 74 crystals, 83 quadrupole couplings of various elements lay typically 10% from the measured ones, and within 25% four times in five, though small ones can be far off."}, "notes": ["The gradients are for atoms at rest. Vzz is the tensor's principal value of largest size. A coupling is the size of eQVzz/h, for the isotope's tabulated quadrupole moment Q (Stone, IAEA, INDC(NDS)-0833, 2021). A site's number counts its element's sites in the structure's order.", "Spin–orbit coupling is left out, which can move the gradients at and beside In. In our tests it moved some heavy elements' by next to nothing, and Bi's in Bi₂Se₃ by over half."], "caution": "Some of these results are doubtful; see the notes after them.", "values": {"sites": {"Mg1": {"Vzz_1e21_V_per_m2": null}, "Mg2": {"Vzz_1e21_V_per_m2": -0.25, "asymmetry": 0.0, "isotope": "25Mg", "quadrupole_coupling_size_MHz": 1.22, "highest_NQR_line_MHz": 0.367}, "Mg3": {"Vzz_1e21_V_per_m2": -0.01}, "Cu1": {"Vzz_1e21_V_per_m2": -6.07, "asymmetry": 0.0, "Vzz_axis": "along c", "isotope": "63Cu", "quadrupole_coupling_size_MHz": 32.3, "highest_NQR_line_MHz": 16.1}, "Cu2": {"Vzz_1e21_V_per_m2": -6.78, "asymmetry": 0.0, "Vzz_axis": "along c", "isotope": "63Cu", "quadrupole_coupling_size_MHz": 36.0, "highest_NQR_line_MHz": 18.0}, "Cu3": {"Vzz_1e21_V_per_m2": -6.36, "asymmetry": 0.12, "Vzz_axis": "at 34° to its shortest bond (to Cu)", "isotope": "63Cu", "quadrupole_coupling_size_MHz": 33.8, "highest_NQR_line_MHz": 17.0}, "Cu4": {"Vzz_1e21_V_per_m2": -6.46, "asymmetry": 0.07, "Vzz_axis": "at 37° to its shortest bond (to Cu)", "isotope": "63Cu", "quadrupole_coupling_size_MHz": 34.4, "highest_NQR_line_MHz": 17.2}, "In": {"Vzz_1e21_V_per_m2": null}}}, "structure": {"cell": {"a": 4.925, "c": 24.212}, "sites": [["Mg", "3a", 0, 0, 0], ["Mg", "3a", 0, 0, 0.1248], ["Mg", "3a", 0, 0, 0.4993], ["Cu", "3a", 0, 0, 0.3123], ["Cu", "3a", 0, 0, 0.812], ["Cu", "9b", 0.1662, 0.8338, 0.3961], ["Cu", "9b", 0.1668, 0.8332, 0.8947], ["In", "3a", 0, 0, 0.6244]], "relaxed_in": "r²SCAN", "starting_structure": "a calculated one from the Alexandria database"}, "ground_state": {"method": "r²SCAN", "program": "dft", "energy_above_hull_meV_per_atom": 1, "magnetic_order": "none"}, "notes_on_the_results": {"notes": ["In 10²¹ V/m², Vzz comes out as −0.07 (asymmetry 0.00) at Mg1 and +1.85 (asymmetry 0.00) at In. That isn't given as a value, since it changes much with the k-points.", "By Löwdin's projections, Cu2's d orbitals hold 9.82 electrons, and dxy + dx²−y² − (dxz + dyz)/2 − dz² is +0.02, with z along the axis of Vzz; Cu3's d orbitals hold 9.81 electrons, and dxy + dx²−y² − (dxz + dyz)/2 − dz² is +0.02, with z along the axis of Vzz; Cu4's d orbitals hold 9.80 electrons, and dxy + dx²−y² − (dxz + dyz)/2 − dz² is +0.01, with z along the axis of Vzz. These counts move charge from anions to cations, so they compare only between sites with like neighbours, and to about 0.03 electron. A positive imbalance makes Vzz more positive, but uneven p orbitals, which aren't counted, often outweigh it.", "At Mg2 and Mg3, a coarser mesh of k-points may change the gradient by up to a quarter, or by 0.04 × 10²¹ V/m² where it is small.", "At Mg3 the asymmetry comes out as 0.00, and 25Mg's coupling and highest NQR line as 0.041 and 0.012 MHz. Only Vzz is given as a value, and it shows only that the gradient is near zero, since in a metal so small a one may be mostly the k-mesh's noise."]}, "run_times": {"this_property": ["r²SCAN single point with electric field gradients (12 atoms, 1,323 k-points): 24 s on 16 vCPUs (AMD EPYC).", "r²SCAN single point with electric field gradients (12 atoms, 500 k-points): 38 s on 4 vCPUs (AMD EPYC).", "r²SCAN single point (12 atoms, 500 k-points): 47 s on 4 vCPUs (AMD EPYC).", "Together these used 12 vCPU-minutes."]}}